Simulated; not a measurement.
{"material": "I-42m Zr₃GeO₈(101) on P6₃/mmc Ti(0001)", "what": "A dielectric film's permittivity, and the inverse capacitance of its ideal interface, calculated in r²SCAN+rVV10", "check_against_measurements": "The interface capacitance from this method failed its check against measurements, so it is only an ideal, abrupt interface's and shouldn't be taken for a real device's. On six measured capacitors it did worse than guessing, being about 60 m²/F too low for two of amorphous Al₂O₃, for which sapphire stood in, and from 7 too low to 9 too high for the others. The permittivities were far better than guessing, but also missed the bars that were set beforehand: the static one through a few crystals with soft modes, and the electronic one narrowly.", "cell": {"method": "Both lattices are from r²SCAN+rVV10 in VASP, and the electrode is strained to fit the film. This is the pair's smallest fit, whose faces needn't be those that would grow. The learned potential PET-MAD, with D3's dispersion, relaxed 48 placings and chose the endings and how the two lie. r²SCAN+rVV10 in our DFT code then relaxed the stack to 0.01 eV/Å, within any symmetry that it nearly had, and with the electrode's last 3 Å held where that potential left it. The DFT runs have no spin. It wasn't searched for unstable modes, and nothing tests whether the two would react.", "film": {"bulk_lattice_lengths_A": [5.009, 5.009, 10.454], "atoms": 120, "thickness_between_outer_atoms_A": 22.8, "plane_at_the_interface_before_relaxing": "2 Zr and 2 O"}, "electrode": {"bulk_lattice_lengths_A": [2.93, 2.93, 4.638], "atoms": 40, "thickness_between_outer_atoms_A": 9.9, "plane_at_the_interface_before_relaxing": "8 Ti", "strain_in_the_plane": "−1.1% and −1.3%"}, "shortest_distance_across": "2.01 Å, from the electrode's Ti to the film's O"}, "definitions": "The permittivity is along the film's normal. For a film of thickness t, 1/C per area is t/(ε ε₀) plus this one interface's inverse capacitance, and a capacitor's other interface adds its own. t counts from where the film would begin if all its atoms had the density of its middle, and each Å by which that plane is moved into the film adds 11.29/ε m²/F. A negative value only means that the film acts thinner than t. The added oxide thickness is the same quantity in Å of SiO₂. The electrode's imperfect screening is included. A small part of that, the Fermi level's rise within its bands, was worked out from its levels outside the program. Here t counts from 0.81 Å above the electrode's highest atom. Our DFT code's own output counts t from the input's dielectric_boundary, midway between the two sides, and lacks that small part, so it prints another value.", "with_relaxed_ions": {"method": "r²SCAN+rVV10, on 5×3 k-points with 0.15 eV of Gaussian smearing. A charged sheet over the film draws in 3×10¹² holes per cm², and the values come from a straight line through the potential's change in the film. The ions relax in its field, at 0 K, with the film free along its normal and in shear but clamped in its plane. Constant forces cancel those that the first relaxation left. Electrons were tried first, with frozen ions, and gave no value.", "program": "Our DFT code (PAW, 500 eV)", "known_error": "The permittivity was a median of 4% from measurements at room temperature, on 39 crystals, but four of the five measured above 30 came out 18 to 110% too high. The inverse capacitance failed its check, and in trials on about 40 stacks a thicker film, a tighter relaxation or an electrode's finer k-mesh moved it by up to 0.8 m²/F, but for one that then fell into another structure.", "errors_from_the_lines_bend_and_any_leak_alone": {"permittivity": 0.3, "inverse_capacitance_m2_per_F": 0.05}, "static_permittivity": 26.6, "inverse_interface_capacitance_m2_per_F": -0.1, "added_oxide_thickness_A": -0.1}, "with_frozen_ions": {"method": "r²SCAN+rVV10, on 5×3 k-points with 0.15 eV of Gaussian smearing. A charged sheet over the film draws in 3×10¹² holes per cm², and the values come from a straight line through the potential's change in the film. The ions are frozen. Electrons were tried first, with frozen ions, and gave no value.", "program": "Our DFT code (PAW, 500 eV)", "known_error": "The permittivity was 5% too high on average, against 36 measured crystals. This inverse capacitance wasn't compared with measurements. A k-mesh twice as fine moved it by up to 0.3 m²/F on ten electrodes. VASP repeated it within 0.5 on five of the six stacks that had a value in both codes.", "warnings": ["Some of these results are doubtful; see the notes after them."], "errors_from_the_lines_bend_and_any_leak_alone": {"permittivity": 0.05, "inverse_capacitance_m2_per_F": 0.3}, "electronic_permittivity": 4.88, "inverse_interface_capacitance_m2_per_F": -3.5, "added_oxide_thickness_A": -1.2, "notes_on_the_results": {"warnings": ["The gate stack's results may be inaccurate because the permittivity varies by 1.0% near the middle of the film. Use a thicker film of one material."]}}, "bulk_crystal": {"method": "The dielectric response of the film's bulk crystal in r²SCAN+rVV10, along the film's normal, at 0 K and in a fixed cell", "program": "our DFT code", "known_error": "Against measurements, the electronic value was 5% too high on average (41 crystals). The static one was a median of 5% off (43), but up to 60% too high where a mode is soft, and over three times too high in rutile.", "pressure_at_this_lattice_GPa": -0.3, "static_permittivity": 24.4, "electronic_permittivity": 4.86}, "structure": {"about": "As relaxed above. The first 120 atoms are the film's.", "cell_in_the_plane_A": [[5.009, 0.0], [0.0, 11.592]], "symbols": "O Ge O O Zr O O Zr O O Zr O O Ge O O Zr O O Zr O O Zr O O Ge O O Zr O O Zr O O Zr O O Ge O O Zr O O Zr O O Zr O O Ge O O Zr O O Zr O O Zr O O Ge O O Zr O O Zr O O Zr O O Ge O O Zr O O Zr O O Zr O O Ge O O Zr O O Zr O O Zr O O Ge O O Zr O O Zr O O Zr O O Ge O O Zr O O Zr O O Zr O Ti Ti Ti Ti Ti Ti Ti Ti Ti Ti Ti Ti Ti Ti Ti Ti Ti Ti Ti Ti Ti Ti Ti Ti Ti Ti Ti Ti Ti Ti Ti Ti Ti Ti Ti Ti Ti Ti Ti Ti", "positions_A": "1.03 0.55 39.17; 2.04 1.58 38.24; 1.56 3.26 38.05; 4.07 4.00 37.97; 2.58 5.15 37.65; 3.65 1.31 37.62; 1.11 1.08 36.67; 4.98 3.06 36.52; 1.00 4.91 36.20; 3.54 4.51 35.53; 2.54 0.56 35.23; 4.04 1.89 34.92; 1.43 2.75 34.68; 2.47 4.07 34.18; 1.42 5.38 33.59; 1.50 0.41 33.50; 0.00 1.74 33.08; 3.57 3.68 32.83; 0.96 3.23 32.06; -0.02 5.15 31.88; 3.49 1.29 31.77; 1.07 0.82 31.02; 2.50 2.78 30.79; 4.00 4.08 30.30; 1.42 4.94 30.20; -0.01 0.43 29.66; 3.93 1.73 29.11; 1.51 2.59 29.01; 0.00 3.88 28.53; 1.05 0.05 28.30; 0.97 5.39 27.55; 2.49 1.51 27.41; 3.47 3.44 27.24; 1.05 2.97 26.53; 2.50 4.95 26.27; 1.51 0.42 25.80; 3.94 1.28 25.73; -0.01 2.58 25.16; 3.93 3.89 24.60; 1.50 4.75 24.49; 2.47 0.25 24.01; 1.09 2.20 23.82; 3.51 1.73 23.08; 2.51 3.66 22.91; 3.48 5.60 22.75; 1.12 5.13 21.96; 4.97 1.30 21.71; 1.54 2.54 21.33; 3.96 3.42 21.25; 0.03 4.68 20.63; 1.48 0.28 20.00; 4.12 1.21 19.83; 2.47 2.39 19.51; 1.09 4.19 19.31; 3.50 3.88 18.52; 0.06 0.02 18.25; 1.46 1.86 17.83; 3.99 1.39 17.13; 0.08 3.40 17.20; 1.28 5.22 16.93; 3.55 6.34 39.17; 4.56 7.37 38.25; 4.07 9.04 38.06; 1.58 9.81 37.98; 0.08 10.94 37.66; 1.17 7.12 37.66; 3.63 6.87 36.68; 2.48 8.85 36.53; 3.52 10.69 36.20; 1.04 10.29 35.55; 0.02 6.36 35.21; 1.54 7.67 34.93; 3.94 8.53 34.69; 4.98 9.86 34.19; 3.93 11.17 33.60; 4.00 6.21 33.48; 2.48 7.54 33.08; 1.07 9.47 32.85; 3.47 9.02 32.08; 2.49 10.94 31.90; 0.98 7.09 31.75; 3.57 6.62 31.00; -0.02 8.58 30.78; 1.50 9.86 30.31; 3.93 10.73 30.22; 2.49 6.24 29.65; 1.42 7.54 29.09; 4.01 8.40 28.99; 2.48 9.67 28.53; 3.55 5.86 28.28; 3.47 11.18 27.58; -0.02 7.32 27.39; 0.97 9.24 27.22; 3.55 8.78 26.49; -0.03 10.75 26.26; 4.01 6.24 25.79; 1.41 7.10 25.67; 2.50 8.39 25.12; 1.42 9.69 24.55; 4.01 10.57 24.46; 0.00 6.05 24.02; 3.58 8.01 23.78; 0.98 7.54 22.99; -0.01 9.48 22.87; 0.98 11.40 22.68; 3.59 10.97 21.91; 2.49 7.05 21.70; 3.96 8.42 21.29; 1.40 9.26 21.15; 2.49 10.55 20.58; 3.99 6.03 20.17; 1.57 6.96 19.79; 4.98 8.21 19.56; 3.56 10.12 19.22; 0.91 9.65 18.45; 2.67 5.72 18.34; 3.72 7.57 18.11; 1.19 7.82 16.39; 2.59 9.19 17.37; 4.07 10.50 16.51; 2.53 10.61 6.00; 1.69 9.17 8.19; 2.52 10.69 10.59; 1.69 9.18 12.75; 2.59 10.65 14.94; 2.53 1.92 6.00; 1.69 0.47 8.19; 2.51 1.90 10.55; 1.50 0.66 13.02; 2.41 1.86 15.86; 0.02 0.47 6.00; 4.20 10.62 8.19; 0.04 0.45 10.55; 4.32 10.54 12.86; 4.88 0.58 15.36; 2.53 4.82 6.00; 1.69 3.37 8.19; 2.53 4.85 10.54; 1.95 3.43 12.80; 2.53 4.68 15.34; 0.02 3.37 6.00; 4.20 1.92 8.19; -0.03 3.37 10.78; 4.01 1.65 12.86; 5.04 3.27 14.56; 2.53 7.72 6.00; 1.69 6.27 8.19; 2.57 7.66 10.59; 1.60 6.14 13.03; 2.56 7.71 14.92; 0.02 6.27 6.00; 4.20 4.82 8.19; 0.05 6.30 10.58; 4.11 5.08 12.91; 0.02 6.29 15.65; 0.02 9.17 6.00; 4.20 7.72 8.19; -0.02 9.15 10.53; 4.39 7.77 13.00; 0.18 9.24 15.33"}, "run_times": ["structure search with the learned potential PET-MAD and D3 (160 atoms): 584 s on 16 vCPUs (Intel Xeon).", "r²SCAN+rVV10 relaxation of the stack in our DFT code (160 atoms): 817 s on 32 vCPUs (AMD EPYC).", "r²SCAN+rVV10 gating of the stack with frozen ions in our DFT code, 2 runs (160 atoms): 694 to 758 s each on 32 vCPUs (AMD EPYC).", "r²SCAN+rVV10 gating of the stack with relaxed ions in our DFT code (160 atoms): 4,048 s on 60 vCPUs (Intel Xeon).", "r²SCAN+rVV10 dielectric response of the bulk crystal in our DFT code (12 atoms): 71 s on 16 vCPUs (AMD EPYC)."]}